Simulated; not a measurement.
{"formula": "Ba5Ga3Al2Sn", "space_group": "P-6m2", "property": "Mössbauer parameters", "of": {"nucleus": "119Sn"}, "method": {"name": "r²SCAN", "program": "dft", "known_error": "In our tests its isomer shifts missed 27 measured ones by 0.12 mm/s on average, and its splittings were typically a quarter off, and too large for tin(II)."}, "notes": ["The parameters are for atoms at rest. Velocities are for the γ ray of 23.87 keV. The splitting has the sign of eQVzz, for the excited level's tabulated quadrupole moment Q of −132 mb (Stone, IAEA, INDC(NDS)-0833, 2021).", "The isomer shift is against CaSnO₃ or SnO₂, from the density at the nucleus by a straight line that is fitted to the measured shifts of 27 sites. How well it ranks similar crystals hasn't been tested.", "Spin–orbit coupling is left out, which can move the gradients at and beside Sn. In our tests it moved some heavy elements' by next to nothing, and Bi's in Bi₂Se₃ by over half."], "structure": {"cell": {"a": 6.233, "c": 10.673}, "sites": [["Ba", "1a", 0, 0, 0], ["Ba", "2h", "1/3", "2/3", 0.3333], ["Ba", "2i", "2/3", "1/3", 0.2049], ["Ga", "3k", 0.8035, 0.1965, 0.5], ["Al", "2g", 0, 0, 0.3554], ["Sn", "1c", "1/3", "2/3", 0]], "relaxed_in": "r²SCAN", "starting_structure": "a calculated one from the Open Quantum Materials Database"}, "values": {"sites": {"Sn": {"isomer_shift_mm_per_s": 1.95, "quadrupole_splitting_mm_per_s": 0.11, "Vzz_1e21_V_per_m2": -1.32, "asymmetry": 0, "Vzz_axis": "along c (towards a neighbouring Ba)"}}}, "ground_state": {"method": "r²SCAN", "program": "dft", "energy_above_hull_meV_per_atom": 27, "magnetic_order": "none"}, "notes_on_the_results": {"notes": ["By Löwdin's projections, Sn's valence shell holds 1.42 s and 3.20 p electrons, of which the p orbital along the axis of Vzz holds 1.04 electrons, and the two across it 1.08 each on average. These counts move charge from anions to cations, so they compare only between sites with like neighbours, and to about 0.03 electron. In our tests an imbalance of under 0.2 electron followed the gradient poorly. In a few test crystals an s electron was worth about +3.6 mm/s of shift, and a p electron −0.4."]}, "run_times": {"this_property": ["r²SCAN single point with electric field gradients (11 atoms, 600 k-points): 10 s on 16 vCPUs (AMD EPYC).", "r²SCAN single point with electric field gradients (11 atoms, 320 k-points): 27 s on 4 vCPUs (AMD EPYC).", "r²SCAN single point (11 atoms, 320 k-points): 36 s on 4 vCPUs (AMD EPYC).", "Together these used 6.9 vCPU-minutes."]}}